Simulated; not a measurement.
{"formula": "Mg9Si5", "space_group": "P6_3/m", "property": "surface energy and work function", "of": {"face": "(1 0 -1 0)", "termination": "2 Mg, with Mg3Si3 at 0.46 Å beneath it as cut"}, "method": {"name": "r²SCAN on a slab", "program": "dft", "known_error": "In our r²SCAN tests, work functions were 0.2 eV too low on average and up to 0.7 (37 faces of 16 crystals), and five elements' mean surface energies within 21% of measurement; compounds' are untested."}, "notes": ["The surface stress is rough: in our test on one face of a metal, it went from 0.8 to 1.9 N/m with the mesh and the thickness.", "The cut breaks 22.8 Mg–Mg (3.01 to 3.25 Å) and 20.5 Mg–Si (2.74 to 2.91 Å) bonds per nm², for the two new faces together.", "The slab is bare and stoichiometric. A learned potential (PET-OMat) chose its cut and starting positions, from which r²SCAN relaxed it. A reconstruction may have been missed, and no other thickness was tried."], "caution": "The crystal's structure or ground state is in some doubt; see the notes after the results.", "structure": {"cell": {"a": 7.141, "c": 12.287}, "sites": [["Mg", "6h", 0.3459, 0.0719, 0.25], ["Mg", "12i", 0.0843, 0.679, 0.0831], ["Si", "2c", "1/3", "2/3", 0.25], ["Si", "4e", 0, 0, 0.1007], ["Si", "4f", "1/3", "2/3", 0.5871]], "relaxed_in": "r²SCAN", "starting_structure": "a calculated one from the Materials Project", "slab": {"atoms": 56, "thickness_A": 12.4, "surface_cell": {"a": 7.14, "b": 12.29, "gamma": 90.0}}}, "values": {"surface_energy_J_per_m2": 1.1, "work_function_eV": 3.73, "tensile_surface_stress_averaged_over_directions_N_per_m": 0.3, "outer_atoms_move_out_from_slab_middle_A": {"Mg": -0.26}}, "ground_state": {"method": "r²SCAN", "program": "dft", "energy_above_hull_meV_per_atom": 70, "magnetic_order": "none"}, "notes_on_the_results": {"notes": ["Another cut of this face gives 1.1 J/m².", "The remaining notes are on the crystal's structure and ground state.", "Learned potentials relaxed some other structures of this formula and put them higher, and DFT didn't calculate them, so one may still be lower.", "In r²SCAN, a gap as narrow as this crystal's is often half the real one, or less."]}, "run_times": {"this_property": ["The learned potential PET-OMat, first guess at the structure, which DFT may not use (28 atoms): 12 s on 4 vCPUs (AMD EPYC).", "The learned potential PET-OMat, screening and relaxations of candidate slabs, 4 runs: from 52 s (at most 128 atoms, 1 face) to 5.4 min (at most 200 atoms, 3 faces) on 16 vCPUs, summing to 14 min.", "r²SCAN relaxation in a fixed cell, 6 runs (cell with vacuum): from 80 s (28 atoms, 36 k-points, 5 steps) to 33 min (112 atoms, 9 k-points, 6 steps) on 16 vCPUs, summing to 56 min.", "r²SCAN single point, 10 runs: from 17 s (28 atoms, 384 k-points) to 12 min (112 atoms, 20 k-points, cell with vacuum) on 16 vCPUs, summing to 28 min.", "r²SCAN single point with band energies, 3 runs (cell with vacuum): from 24 s (28 atoms, 64 k-points, bands at 8 k-points) to 8.7 min (56 atoms, 40 k-points, bands at 17 k-points) on 16 vCPUs (Intel Xeon), summing to 9.8 min.", "Together these used 29 vCPU-hours.", "These runs were for 6 cuts of its faces together."]}}